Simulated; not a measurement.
{"formula": "FePd3Pt2", "space_group": "P2_1/m", "property": "magnetic ground state among collinear orders", "method": {"name": "r²SCAN", "program": "dft", "known_error": "On metals of V to Ni other than oxides and halides in our tests, it told rightly whether a magnet has a net moment or is an antiferromagnet in 82 of 96, made strong magnets' net moments 14% too large on average, and gave moments to 13 of 22 that have no magnetic order. Its competing phases and elements may have used any of our builds. Put on one zero, their energies agreed within 0.13 meV per atom in nine of ten, but about one magnetic run in fifty ended in another state."}, "notes": ["The moments are spins alone, and a site's is that within a sphere whose radius is about 0.4 of its atom's shortest bond.", "A label such as Pd1 counts that element's sites, in the structure's order.", "The values with spin–orbit coupling rest on a further run, with no atom moved and the spins started along c. All the others leave it out.", "Moments that are too large can reverse the polarisation's sign, as they do in iron.", "r²SCAN puts the magnetic metals Cr, Fe and Co too low in energy beside many of their compounds, so one that has been made can seem unstable, most of all where that element is among its competing phases.", "In our tests r²SCAN made most magnetic metals' net moments too large, a few by over half. A weak moment can be several times too large, and even a large one may not be real."], "caution": "Some of these results are doubtful; see the notes after them.", "values": {"magnetic_order": "ferromagnetic", "kind_of_order_is_decided_in_this_method": true, "net_moment_μB_per_formula_unit": 4.99, "magnetisation_T": 0.66, "site_moments_μB": {"Fe": 3.48, "Pd1": 0.34, "Pd2": 0.3, "Pd3": 0.32, "Pt1": 0.36, "Pt2": 0.33}, "spin_polarisation_at_fermi_level_percent": -45, "with_spin_orbit": {"sizes_of_spin_moments_μB": {"Fe": 3.46, "Pd": 0.29, "Pt": 0.3}, "net_spin_moment_μB_per_formula_unit": 4.8}, "without_it_on_the_same_k_points": {"sizes_of_spin_moments_μB": {"Fe": 3.47, "Pd": 0.31, "Pt": 0.33}, "net_spin_moment_μB_per_formula_unit": 4.92}, "list_of_orders": [{"order": "parallel spins", "energy_meV_per_magnetic_atom": 0}, {"order": "spins opposed in none of the Fe–Fe pairs at 2.76 Å, none at 4.78 Å, none at 4.82 Å and all at 7.20 Å", "energy_meV_per_magnetic_atom": 8.2}, {"order": "spins opposed in none of the Fe–Fe pairs at 2.76 Å, all at 4.78 Å, none at 4.82 Å and all at 7.20 Å", "energy_meV_per_magnetic_atom": 28}, {"order": "spins opposed in none of the Fe–Fe pairs at 2.76 Å, none at 4.78 Å, all at 4.82 Å and all at 7.20 Å", "energy_meV_per_magnetic_atom": 32}, {"order": "spins opposed in all of the Fe–Fe pairs at 2.76 Å, half at 4.78 Å, half at 4.82 Å and half at 7.20 Å", "energy_meV_per_magnetic_atom": 147}]}, "structure": {"cell": {"a": 7.701, "b": 2.754, "c": 8.319, "beta": 89.96}, "sites": [["Fe", "2e", 0.1271, 0.25, 0.2485], ["Pd", "2e", 0.1184, 0.25, 0.916], ["Pd", "2e", 0.6262, 0.25, 0.2509], ["Pd", "2e", 0.6347, 0.25, 0.5845], ["Pt", "2e", 0.1153, 0.25, 0.589], ["Pt", "2e", 0.6325, 0.25, 0.9109]], "relaxed_in": "r²SCAN", "starting_structure": "a calculated one from the Alexandria database"}, "ground_state": {"method": "r²SCAN", "program": "dft", "energy_above_hull_meV_per_atom": 28}, "notes_on_the_results": {"notes": ["By their coarse meshes of k-points, the list's energies can be several meV off.", "The polarisation is averaged over about 0.1 eV, and is negative since it favours the minority spin.", "The crystal lies 28 meV per atom above another structure of this formula, one built by analogy with a form of Pd₃Pt₂Sb, in space group Cmmm.", "This is the lowest state found from 15 collinear starts. The list's distances and energies, per Fe, are from rougher runs with fewer k-points, on the structure relaxed from parallel spins. With the two compared states relaxed and with the full k-points, the best other state lies 12.3 meV per Fe higher. The list leaves out further states, from +38 up."]}}